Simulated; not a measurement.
{"formula": "BiGaV2S6", "space_group": "P2_1/m", "property": "effective masses", "method": {"name": "r²SCAN+rVV10 without spin–orbit coupling or phonons, as the bare bands' conductivity masses, averaged over each edge's carriers at 300 K", "program": "The DFT code and BoltzTraP2 26.3.1"}, "notes": ["A carrier's mass is the harmonic mean over directions.", "The distance to the next band is the least at one k-point, among the states within 0.1 eV of the edge.", "Spin–orbit coupling on its heavy atoms can change the masses markedly.", "The moments are held in their order, which a real crystal may have lost at 300 K. Another order, even of nearly the same energy, can halve or double a heavy mass.", "Values are capped at 50 mₑ. A heavier mass is only rough, and the interpolation's noise can make it far too light.", "The remaining notes are on the crystal's structure and ground state.", "Without spin–orbit coupling, the gap in r²SCAN+rVV10 of a compound of Pb, Bi or Po can be far wider than the real one, as it is in PbTe and Bi₂Te₃.", "r²SCAN+rVV10 can choose the wrong magnetic order, or give one to a crystal that really has none."], "caution": "Some of these results are doubtful; see the notes after them.", "values": {"electron_mass_mₑ": 7.4, "electron_masses_by_direction_mₑ": {"along b": 2.5, "along a": "over 50", "normal to the ab plane": "over 50"}, "electron_density_of_states_mass_mₑ": 7.4, "effective_density_of_conduction_states_at_300_K_per_cm3": 5.1e+20, "distance_to_the_next_conduction_band_of_its_spin_eV": 0.0, "hole_mass_mₑ": 1.9, "hole_masses_by_direction_mₑ": {"along a": 0.9, "along b": 2.2, "normal to the ab plane": "over 50"}, "hole_density_of_states_mass_mₑ": 1.9, "effective_density_of_valence_states_at_300_K_per_cm3": 6.6e+19, "distance_to_the_next_valence_band_of_its_spin_eV": 0.25}, "structure": {"cell": {"a": 10.859, "b": 3.637, "c": 11.417, "beta": 114.87}, "sites": [["Bi", "2e", 0.0773, 0.25, 0.3565], ["Ga", "2e", 0.658, 0.25, 0.895], ["V", "2e", 0.2509, 0.25, 0.7668], ["V", "2e", 0.4633, 0.25, 0.3785], ["S", "2e", 0.0495, 0.25, 0.8152], ["S", "2e", 0.25, 0.25, 0.1589], ["S", "2e", 0.4513, 0.25, 0.7155], ["S", "2e", 0.6539, 0.25, 0.5696], ["S", "2e", 0.6451, 0.25, 0.0859], ["S", "2e", 0.8537, 0.25, 0.3943]], "relaxed_in": "r²SCAN+rVV10", "starting_structure": "a calculated one from the Open Quantum Materials Database"}, "ground_state": {"method": "r²SCAN+rVV10", "program": "dft", "energy_above_hull_meV_per_atom": 38, "magnetic_order": "antiferromagnetic"}, "notes_on_the_results": {"notes": ["Electrons: 2.54 mₑ along b, 99 along a and 3600 normal to the ab plane, with a harmonic mean of 7.41. Their density-of-states mass, with all bands and valleys, is 7.41 mₑ. Two bands of one spin meet at the edge, to within 5 meV.", "Holes: 0.90 mₑ along a, 2.23 along b and 93 normal to the ab plane, with a harmonic mean of 1.92. Their density-of-states mass, with all bands and valleys, is 1.90 mₑ. At the edge's own wavevector, the next band of its spin lies 0.45 eV lower. Among the states within 0.1 eV of the edge, that vertical distance falls to about 0.25 eV.", "HSE06 puts a band edge in another valley, so the masses may differ from these.", "The gap of these bands, 0.30 eV, is well under HSE06's, 1.06, but HSE06 can overstate the gaps of such compounds, so either may be the nearer.", "The real crystal may be a metal, without these band edges.", "The magnetic cell is twice as large as the crystal's primitive cell. That folds the bands, so the next band can be the same one, brought from another wavevector.", "The remaining notes are on the crystal's structure and ground state.", "The ground state's band edges weren't searched for again with spin–orbit coupling, so its gap with that may be too wide."], "on_the_method": {"known_error": "We have no test on magnets or on bands as narrow as its electrons', whose masses depend strongly on the functional, and whose real carriers often hop as small polarons."}}, "run_times": {"this_property": ["r²SCAN+rVV10 single point with band energies, 6 runs (40 atoms, 60 k-points, spin-polarised): from 26 s (bands at 1 k-point) to 6.1 min (bands at 320 k-points) on 16 vCPUs (AMD EPYC), summing to 16 min.", "BoltzTraP2, band interpolation and Boltzmann transport (40 atoms, 16 bands, 298 irreducible k-points): 3 s on 4 vCPUs (AMD EPYC).", "Together these used 4.2 vCPU-hours."]}}